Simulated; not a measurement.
{"formula": "Rb2PbZnO4", "space_group": "I-4", "property": "electric field gradients and quadrupole couplings", "method": {"name": "r²SCAN", "program": "dft", "known_error": "In our tests on 74 crystals, 83 quadrupole couplings of various elements lay typically 10% from the measured ones, and within 25% four times in five, though small ones can be far off."}, "notes": ["The gradients are for atoms at rest. Vzz is the tensor's principal value of largest size. A coupling is the size of eQVzz/h, for the isotope's tabulated quadrupole moment Q (Stone, IAEA, INDC(NDS)-0833, 2021). A site's number counts its element's sites in the structure's order.", "Spin–orbit coupling is left out, which can move the gradients at and beside Pb. In our tests it moved some heavy elements' by next to nothing, and Bi's in Bi₂Se₃ by over half.", "We haven't compared a gradient at Pb with measurement, so the known error doesn't cover it.", "The remaining notes are on the crystal's structure and ground state.", "The gap of an oxide of Zn, Cd, In or tetravalent Sn in r²SCAN is often half the real one."], "structure": {"cell": {"a": 6.149, "c": 7.781}, "sites": [["Rb", "2a", 0, 0, 0], ["Rb", "2c", 0, 0.5, 0.25], ["Pb", "2b", 0, 0, 0.5], ["Zn", "2d", 0, 0.5, 0.75], ["O", "8g", 0.1429, 0.2543, 0.6355]], "relaxed_in": "r²SCAN", "starting_structure": "a calculated one from the Alexandria database"}, "values": {"sites": {"Rb1": {"Vzz_1e21_V_per_m2": 3.61, "asymmetry": 0.0, "isotope": "87Rb", "quadrupole_coupling_size_MHz": 11.7, "highest_NQR_line_MHz": 5.83}, "Rb2": {"Vzz_1e21_V_per_m2": 4.91, "asymmetry": 0.0, "isotope": "87Rb", "quadrupole_coupling_size_MHz": 15.8, "highest_NQR_line_MHz": 7.92}, "Pb": {"Vzz_1e21_V_per_m2": 11.9, "asymmetry": 0.0}, "Zn": {"Vzz_1e21_V_per_m2": 4.52, "asymmetry": 0.0, "Vzz_axis": "along c", "isotope": "67Zn", "quadrupole_coupling_size_MHz": 13.3, "highest_NQR_line_MHz": 4.0}, "O": {"Vzz_1e21_V_per_m2": 12.0, "asymmetry": 0.24, "isotope": "17O", "quadrupole_coupling_size_MHz": 7.41, "highest_NQR_line_MHz": 2.2}}}, "ground_state": {"method": "r²SCAN", "program": "dft", "energy_above_hull_meV_per_atom": 30, "magnetic_order": "none"}, "run_times": {"this_property": ["r²SCAN single point with electric field gradients (8 atoms, 288 k-points): 12 s on 4 vCPUs (Intel Xeon)."]}}